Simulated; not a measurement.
{"formula": "BaCe(CO3)2F", "space_group": "R-3m", "property": "magnetic ordering temperature, exchange couplings and magnons", "method": {"name": "r²SCAN+U (U = 1 eV on Ce) fit to collinear orders' energies, with a classical Monte Carlo", "program": "The DFT code and UppASD 6.0.2", "known_error": "Our tests had too few crystals with such spins to give its error."}, "notes": ["These values belong to the calculated collinear order, which may well not be the real one, and another order would have others.", "The couplings are from the energies of collinear orders, with the relaxed crystal held. 12 runs were made, in cells of up to 44 atoms. The k-meshes have 18 to 49 points.", "The remaining notes are on the crystal's structure and ground state.", "In our tests on UO₂, CeO₂ and CeF₃, the gap in r²SCAN+U was about 1 to 3 eV too narrow (against the measured gaps in Chen and Kaltsoyannis, J. Phys. Chem. C 126, 11426, 2022; Lukens et al., Chemical Science, 2023; and Itoh et al., Journal of Luminescence, 2009).", "r²SCAN+U can choose the wrong magnetic order, or give one to a crystal that really has none."], "caution": "The crystal's structure or ground state is in some doubt; see the notes after the results.", "values": {"curie_temperature_K": null}, "structure": {"cell": {"a": 5.078, "c": 38.152}, "sites": [["Ba", "3a", 0, 0, 0], ["Ba", "3b", 0, 0, 0.5], ["Ce", "6c", 0, 0, 0.2449], ["C", "6c", 0, 0, 0.1075], ["C", "6c", 0, 0, 0.3734], ["O", "18h", 0.1459, 0.8541, 0.3727], ["O", "18h", 0.1457, 0.8543, 0.1066], ["F", "6c", 0, 0, 0.1837]], "relaxed_in": "r²SCAN+U (U = 1 eV on Ce)", "starting_structure": "a measured one from the Crystallography Open Database"}, "ground_state": {"method": "r²SCAN+U", "program": "dft", "energy_above_hull_meV_per_atom": 2, "magnetic_order": "ferromagnetic", "kind_of_order_is_decided_in_this_method": false}, "notes_on_the_results": {"notes": ["Because of the f moments of Ce, none of the figures below is given as a value.", "They are fitted to E = −Σ J e·e over pairs of unit vectors, so a positive J favours parallel spins. There are 5 couplings, out to 8.9 Å, which take in those of longer bonds. The fit has no separate term for one bond within that reach. The fit misses the energies by 0.00 meV per spin, where those energies span 0.04 meV per spin. The spins are Ce 1.0 μB, by the orders' net moments. Spin–orbit coupling is left out, and the functional describes the f moments of Ce badly, so what follows may be far from the truth.", "No coupling reaches 0.01 meV, so its spins are as good as free, and there are no values.", "The remaining notes are on the crystal's structure and ground state.", "The magnetic order is undecided, since the lowest states are too close to rank with confidence."]}, "run_times": {"this_property": ["r²SCAN+U single point, 2 runs (22 atoms, 49 k-points, spin-polarised): 27 to 33 s each on 4 vCPUs (AMD EPYC).", "r²SCAN+U single point, 10 runs (44 atoms, spin-polarised): from 20 s (25 k-points) to 50 s (18 k-points) on 16 vCPUs, summing to 5.5 min.", "Together these used 93 vCPU-minutes."]}}